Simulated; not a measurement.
{"formula": "Sr2RuO4", "space_group": "I4/mmm", "property": "relaxed structure and ground state", "method": {"name": "LDA", "program": "dft", "in_general": "The crystal is relaxed with density functional theory in a plane-wave PAW code, using LDA, the local density approximation, with spin. DFT starts from a learned potential's guess (PET-MAD or PET-OMat) where that lies near the starting structure, and from the starting structure too where the guess goes far. A few collinear magnetic orders are tried wherever a moment survives, and the relaxation keeps the starting symmetry unless such an order lowers it. All this is at 0 K, for perfectly ordered crystals, without zero-point energy, spin–orbit coupling, a Hubbard U or long-range dispersion forces.", "caveats": ["Its PAW files were made for PBE, and in tests two programs' LDA formation energies typically differed by 0.01 eV per atom, and by 0.02 in oxides."]}, "structure": {"cell": {"a": 3.794, "c": 12.54}, "sites": [["Sr", "4e", 0, 0, 0.3526], ["Ru", "2a", 0, 0, 0], ["O", "4c", 0, 0.5, 0], ["O", "4e", 0, 0, 0.1629]], "relaxed_in": "LDA", "starting_structure": "a measured one from the Crystallography Open Database", "before_relaxation": {"space_group": "I4/mmm", "cell": {"a": 3.871, "c": 12.702}, "sites": [["Sr", "4e", 0, 0, 0.3538], ["Ru", "2a", 0, 0, 0], ["O", "4c", 0, 0.5, 0], ["O", "4e", 0, 0, 0.163]]}}, "values": {"volume_Å3_per_atom": 12.89, "density_g_per_cm3": 6.26, "formation_energy_eV_per_atom": -2.477, "band_gap_eV": 0.0, "magnetic_order": "none"}, "measured": ["Measured at an unlisted temperature: a = 3.871 Å and c = 12.702 Å (Miwa et al., Journal of the European Ceramic Society, 2007; COD 1542588). The relaxed volume is 5.2% smaller. In the measured cell, the relaxed fractional coordinates put every atom within 0.02 Å of its measured place."], "notes_on_the_results": {"notes": ["Relaxed Sr₂RuO₄: space group I4/mmm, 7 atoms in the primitive cell, 12.89 Å³ per atom, 6.26 g/cm³", "Neighbours: Sr has 9 O (1 at 2.38, 4 at 2.65 and 4 at 2.69 Å). Ru has 6 O (4 at 1.90 and 2 at 2.04 Å) [RuO₆ octahedron]. O1 has 2 Ru at 1.90 Å (180° apart) and 4 Sr at 2.65 Å. O2 has 1 Ru at 2.04 Å and 5 Sr (1 at 2.38 and 4 at 2.69 Å). The shortest Sr–Ru distance is 3.26 Å, Sr–Sr 3.70 Å and Ru–Ru 3.79 Å.", "Formation energy: −2.477 eV per atom, from fcc Sr (space group Fm-3m), hcp Ru (space group P6_3/mmc) and O₂ molecules.", "Magnetism: no moments. No lower state came from starting with parallel or opposed spins. The first, coarse run had moments, which died in the relaxation.", "Band gap (LDA): none, so it is a metal. The density of states at the Fermi level, averaged over about 0.1 eV, is 0.47 per eV per atom."]}, "run_times": {"this_calculation": ["LDA single point, 11 runs: from 2 s (7 atoms, 243 k-points, light settings) to 17 s (14 atoms, 144 k-points, spin-polarised, light settings) on 4 vCPUs (Intel Xeon), summing to 84 s.", "LDA relaxation, 3 runs (7 atoms): from 19 s (972 k-points, 5 steps) to 48 s (400 k-points, spin-polarised, 6 steps) on 4 vCPUs, summing to 1.9 min.", "LDA single point with band energies (7 atoms, 512 k-points, bands at 210 k-points): 7 s on 4 vCPUs (AMD EPYC).", "Together these used 14 vCPU-minutes."]}}